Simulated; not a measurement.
{"formula": "CsLaS2", "space_group": "R-3m", "property": "refractive index and optical absorption", "method": {"name": "r²SCAN+rVV10 by independent particles, moved to HSE06's gap, without excitons, local fields, phonons or spin–orbit coupling", "program": "dft", "known_error": "In our tests on 54 crystals with direct gaps over 1.2 eV, it missed the refractive index measured below the gap by 3% on average, while Abbe numbers were about a quarter too high, and absorption near the edge was often only half the measured."}, "notes": ["r²SCAN+rVV10 misplaces the f levels of La, so the transitions from or to them are unreliable.", "The onsets share the error of HSE06's gap. In our tests on 150 semiconductors to which it gave 1 to 4 eV, HSE06 missed the measured gap by 0.3 eV on average, and was up to about 1 eV too narrow in ionic ones.", "Coordinates of k are in the reciprocal axes of the conventional cell.", "The remaining notes are on the crystal's structure and ground state.", "The gap in r²SCAN+rVV10 is typically 20 to 30% too narrow, by our tests."], "values": {"refractive_index_at_long_wavelengths": 2.13, "electronic_permittivity": 4.55, "refractive_index_at_589_nm": 2.23, "refractive_index_at_589_nm_by_polarisation": {"across c": 2.26, "along c": 2.17}, "birefringence_at_long_wavelengths": 0.077, "birefringence_at_589_nm": 0.095, "abbe_number": 15, "onset_of_direct_absorption_at_1_per_μm_eV": 3.53, "onset_above_band_gap_eV": 0.21, "onset_of_direct_absorption_at_10_per_μm_eV": 3.73, "direct_absorption_at_589_nm_per_μm": 0, "efficiency_of_an_ideal_solar_cell_0.5_μm_thick_by_direct_absorption_percent": 1.0}, "structure": {"cell": {"a": 4.31, "c": 24.087}, "sites": [["Cs", "3a", 0, 0, 0], ["La", "3b", 0, 0, 0.5], ["S", "6c", 0, 0, 0.2298]], "relaxed_in": "r²SCAN+rVV10", "starting_structure": "a calculated one from the Materials Project"}, "ground_state": {"method": "r²SCAN+rVV10", "program": "dft", "energy_above_hull_meV_per_atom": 0, "magnetic_order": "none"}, "notes_on_the_results": {"notes": ["Every transition is moved up by 0.60 eV, which makes the least direct gap 3.53 eV, as in HSE06. The band gap in HSE06 is 3.32 eV, and without phonons nothing is absorbed between the two.", "The transition across r²SCAN+rVV10's least direct gap, at the zone-boundary point k = (0, 0.5, 1), is allowed: its Kane energy 2|p|²/m is 2.01 eV, as a mean over polarisations. That is summed over the 2 transitions within about 0.03 eV of the lowest.", "The polarisations' onsets lie close together: their spread, from where one reaches 1 per μm to where all do, is 0.01 eV.", "Up to 11 eV, the mean ε₂, smoothed, has peaks of 4.3 at 4.5 eV, 5.6 at 5.2 eV and 8.6 at 7.7 eV."]}, "run_times": {"this_property": ["HSE06 single point with band energies (4 atoms, 81 k-points, bands at 4 k-points): 8 s on 16 vCPUs (AMD EPYC).", "r²SCAN+rVV10 single point with independent-particle optics, 2 runs (4 atoms, 196 k-points): 9 s (1 k-point for the optics, 22 empty bands) and 2.0 min (36 empty bands) on 4 vCPUs (AMD EPYC).", "Together these used 11 vCPU-minutes."]}}